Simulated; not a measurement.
{"formula": "MnInF4", "space_group": "P-1", "property": "effective masses", "method": {"name": "r²SCAN+U without spin–orbit coupling or phonons, as the bare bands' conductivity masses, averaged over each edge's carriers at 300 K", "program": "The DFT code and BoltzTraP2 26.3.1"}, "notes": ["A carrier's mass is the harmonic mean over directions.", "The distance to the next band is the least at one k-point, among the states within 0.1 eV of the edge.", "Spin–orbit coupling on its heavy atoms can change the masses markedly.", "The moments are held in their order, which a real crystal may have lost at 300 K. Another order, even of nearly the same energy, can halve or double a heavy mass.", "These masses can depend strongly on the U, and with the same U two codes differed by a quarter in one of our tests. Real carriers in such a crystal may hop as small polarons, which are left out.", "The remaining notes are on the crystal's structure and ground state.", "In our tests on five chlorides and bromides, the gap in r²SCAN with a U was up to 1.5 eV too narrow. We have tested no fluoride, whose gap may be several eV too narrow.", "r²SCAN+U can choose the wrong magnetic order, or give one to a crystal that really has none."], "caution": "Some of these results are doubtful; see the notes after them.", "values": {"electron_mass_mₑ": 0.96, "electron_masses_by_direction_mₑ": {"at 13° from [110]": 0.41, "at 13° from [1−1−1]": 2.4, "at 10° from [101]": 3.6}, "electron_density_of_states_mass_mₑ": 1.4, "effective_density_of_conduction_states_at_300_K_per_cm3": 4.2e+19, "distance_to_the_next_conduction_band_of_its_spin_eV": 0.03, "hole_mass_mₑ": 9.1, "hole_masses_by_direction_mₑ": {"at 6° from a": 3.8, "at 5° from b": 23, "at 5° from the normal to the ab plane": 43}, "hole_density_of_states_mass_mₑ": 12, "effective_density_of_valence_states_at_300_K_per_cm3": 1e+21, "distance_to_the_next_valence_band_of_its_spin_eV": 0.22}, "structure": {"cell": {"a": 5.142, "b": 5.072, "c": 6.855, "alpha": 106.76, "beta": 111.11, "gamma": 99.29}, "sites": [["Mn", "1a", 0, 0, 0], ["Mn", "1e", 0.5, 0.5, 0], ["In", "2i", 0.1961, 0.7278, 0.4948], ["F", "2i", 0.0655, 0.0718, 0.7251], ["F", "2i", 0.1213, 0.6256, 0.8991], ["F", "2i", 0.4318, 0.2396, 0.1935], ["F", "2i", 0.4955, 0.7914, 0.3511]], "relaxed_in": "r²SCAN+U (U = 1.7 eV on Mn)", "starting_structure": "a calculated one from the Alexandria database"}, "ground_state": {"method": "r²SCAN+U", "program": "dft", "energy_above_hull_meV_per_atom": 54, "magnetic_order": "antiferromagnetic"}, "notes_on_the_results": {"notes": ["The magnetic cell is twice as large as the crystal's primitive cell. That folds the bands, so the next band can be the same one, brought from another wavevector."], "on_the_method": {"known_error": "We have no test on magnets or on bands as narrow as its holes', whose masses depend strongly on the functional and the U, and whose real carriers often hop as small polarons."}}, "run_times": {"this_property": ["r²SCAN+U single point with band energies, 6 runs (24 atoms, 162 k-points, spin-polarised): from 26 s (bands at 1 k-point) to 99 s (bands at 320 k-points) on 16 vCPUs (AMD EPYC), summing to 6.0 min.", "BoltzTraP2, band interpolation and Boltzmann transport (24 atoms, 10 bands, 616 irreducible k-points): 11 s on 4 vCPUs (AMD EPYC).", "Together these used 96 vCPU-minutes."]}}